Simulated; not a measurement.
{"formula": "Rb5CuAs2", "space_group": "P6_3/mmc", "property": "electric field gradients and quadrupole couplings", "method": {"name": "r²SCAN+rVV10", "program": "dft", "known_error": "In our tests on 74 crystals, 83 quadrupole couplings of various elements lay typically 10% from the measured ones, and within 25% four times in five, though small ones can be far off."}, "notes": ["The gradients are for atoms at rest. Vzz is the tensor's principal value of largest size. A coupling is the size of eQVzz/h, for the isotope's tabulated quadrupole moment Q (Stone, IAEA, INDC(NDS)-0833, 2021). A site's number counts its element's sites in the structure's order."], "caution": "The crystal's structure or ground state is in some doubt; see the notes after the results.", "structure": {"cell": {"a": 5.942, "c": 19.137}, "sites": [["Rb", "2c", "1/3", "2/3", 0.25], ["Rb", "4e", 0, 0, 0.1494], ["Rb", "4f", "1/3", "2/3", 0.05], ["Cu", "2d", "1/3", "2/3", 0.75], ["As", "4f", "1/3", "2/3", 0.6294]], "relaxed_in": "r²SCAN+rVV10", "starting_structure": "a calculated one, made by putting other elements into a structure from the Materials Project or the Crystallography Open Database and relaxing it with the learned potential PET-OMat"}, "values": {"sites": {"Rb1": {"Vzz_1e21_V_per_m2": 3.44, "asymmetry": 0.0, "isotope": "87Rb", "quadrupole_coupling_size_MHz": 11.1, "highest_NQR_line_MHz": 5.56}, "Rb2": {"Vzz_1e21_V_per_m2": 10.2, "asymmetry": 0.0, "isotope": "87Rb", "quadrupole_coupling_size_MHz": 33.0, "highest_NQR_line_MHz": 16.5}, "Rb3": {"Vzz_1e21_V_per_m2": -1.59, "asymmetry": 0.0, "isotope": "87Rb", "quadrupole_coupling_size_MHz": 5.14, "highest_NQR_line_MHz": 2.57}, "Cu": {"Vzz_1e21_V_per_m2": -8.86, "asymmetry": 0.0, "Vzz_axis": "along c (towards a neighbouring As)", "isotope": "63Cu", "quadrupole_coupling_size_MHz": 47.1, "highest_NQR_line_MHz": 23.6}, "As": {"Vzz_1e21_V_per_m2": 0.42, "asymmetry": 0.0, "isotope": "75As", "quadrupole_coupling_size_MHz": 3.12, "highest_NQR_line_MHz": 1.56}}}, "ground_state": {"method": "r²SCAN+rVV10", "program": "dft", "energy_above_hull_meV_per_atom": 7, "magnetic_order": "none"}, "notes_on_the_results": {"notes": ["By Löwdin's projections, Cu's d orbitals hold 9.80 electrons, and dxy + dx²−y² − (dxz + dyz)/2 − dz² is +0.15, with z along the axis of Vzz. These counts move charge from anions to cations, so they compare only between sites with like neighbours, and to about 0.03 electron. A positive imbalance makes Vzz more positive, but uneven p orbitals, which aren't counted, often outweigh it.", "The remaining notes are on the crystal's structure and ground state.", "The crystal lies 7 meV per atom above another structure of this formula, one from Alexandria in space group R-3m.", "In r²SCAN+rVV10, a gap as narrow as this crystal's is often half the real one, or less."]}, "run_times": {"this_property": ["r²SCAN+rVV10 single point with electric field gradients (16 atoms, 98 k-points): 39 s on 4 vCPUs (Intel Xeon).", "r²SCAN+rVV10 single point (16 atoms, 98 k-points): 45 s on 4 vCPUs (Intel Xeon).", "Together these used 5.6 vCPU-minutes."]}}